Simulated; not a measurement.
{"formula": "Y5Tl3", "space_group": "P6_3/mcm", "property": "surface energy and work function", "of": {"face": "(0 0 0 1)", "termination": "half a plane of Y, with Y3Tl3 at 1.67 Å beneath it as cut"}, "method": {"name": "r²SCAN on a slab", "program": "dft", "known_error": "In our r²SCAN tests, work functions were 0.2 eV too low on average and up to 0.7 (37 faces of 16 crystals), and five elements' mean surface energies within 21% of measurement; compounds' are untested."}, "notes": ["The surface stress is rough: in our test on one face of a metal, it went from 0.8 to 1.9 N/m with the mesh and the thickness.", "The cut leaves half of one plane on each side, and a face that ends in a whole plane can have very different values.", "The cut breaks 19.9 Y–Y (3.34 to 3.97 Å), 17.1 Y–Tl (3.21 to 3.65 Å) and 4.3 Tl–Tl (3.78 Å) bonds per nm², for the two new faces together.", "The slab is bare and stoichiometric. A learned potential (PET-OMat) chose its cut and starting positions, from which r²SCAN relaxed it, with its middle held. A reconstruction may have been missed, and no other thickness was tried.", "The values leave out spin–orbit coupling."], "caution": "The crystal's structure or ground state is in some doubt; see the notes after the results.", "structure": {"cell": {"a": 9.002, "c": 6.68}, "sites": [["Y", "4d", "1/3", "2/3", 0], ["Y", "6g", 0.2385, 0, 0.25], ["Tl", "6g", 0.5985, 0, 0.25]], "relaxed_in": "r²SCAN", "starting_structure": "a calculated one from the Materials Project", "slab": {"atoms": 32, "thickness_A": 13.4, "surface_cell": {"a": 9.0, "b": 9.0, "gamma": 120.0}}}, "values": {"surface_energy_J_per_m2": 1.02, "work_function_eV": 3.02, "tensile_surface_stress_averaged_over_directions_N_per_m": 0.2, "outer_atoms_move_out_from_slab_middle_A": {"Y": -0.16}}, "ground_state": {"method": "r²SCAN", "program": "dft", "energy_above_hull_meV_per_atom": 10, "magnetic_order": "none"}, "notes_on_the_results": {"notes": ["Another cut of this face gives 0.99 J/m², as the mean of its two sides.", "The remaining notes are on the crystal's structure and ground state.", "Learned potentials relaxed some other structures of this formula and put them higher, and DFT didn't calculate them, so one may still be lower."]}, "run_times": {"this_property": ["The learned potential PET-OMat, first guess at the structure, which DFT may not use (16 atoms): 7 s on 4 vCPUs (Intel Xeon).", "The learned potential PET-OMat, screening and relaxations of candidate slabs, 3 runs (at most 112 atoms): from 73 s (1 face) to 7.3 min (12 faces) on 16 vCPUs, summing to 10 min.", "r²SCAN relaxation in a fixed cell, 4 runs (cell with vacuum): from 25 s (32 atoms, 16 k-points, 5 steps) to 74 s (48 atoms, 16 k-points, 4 steps) on 16 vCPUs (AMD EPYC), summing to 3.1 min.", "r²SCAN single point, 7 runs: from 9 s (16 atoms, 360 k-points) to 2.3 min (48 atoms, 30 k-points, cell with vacuum) on 16 vCPUs, summing to 5.0 min.", "Together these used 4.9 vCPU-hours.", "These runs were for 4 cuts of its faces together."]}}